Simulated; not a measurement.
{"formula": "AcTc2O8Br", "space_group": "C2/m", "property": "band gap", "method": {"name": "HSE06, without phonons or spin–orbit coupling, but for the values that name the coupling", "program": "dft", "known_error": "In our tests on 25 oxides of early transition metals to which it gave 2 to 4 eV, HSE06 missed the measured gap, mostly an edge of absorption, by 0.4 eV on average, and was usually too wide."}, "notes": ["The change that spin–orbit coupling makes to the gap is from HSE06 made self-consistent with it.", "Coordinates of k are in the reciprocal axes of the conventional cell."], "values": {"band_gap_eV": 3.05, "gap_type": "indirect", "valence_top_at": "zone-boundary point k = (1, 0, 0)", "conduction_bottom_at": "Γ", "least_direct_gap_eV": 3.11, "least_direct_gap_at": "Γ", "band_gap_with_spin_orbit_eV": 2.91, "least_direct_gap_with_spin_orbit_eV": 2.97}, "structure": {"cell": {"a": 12.283, "b": 7.04, "c": 6.17, "beta": 95.27}, "sites": [["Ac", "2a", 0, 0, 0], ["Tc", "4i", 0.3225, 0, 0.776], ["O", "4i", 0.2005, 0, 0.8924], ["O", "4i", 0.298, 0, 0.5033], ["O", "8j", 0.1035, 0.3007, 0.1421], ["Br", "2c", 0, 0, 0.5]], "relaxed_in": "r²SCAN", "starting_structure": "a calculated one from the Alexandria database"}, "ground_state": {"method": "r²SCAN", "program": "dft", "energy_above_hull_meV_per_atom": 0, "band_gap_eV": 2.33, "band_gap_with_spin_orbit_eV": 2.21, "magnetic_order": "none"}, "run_times": {"this_property": ["HSE06 single point with band energies, 2 runs (12 atoms): 21 s (18 k-points, bands at 2 k-points) and 56 s (48 k-points, bands at 4 k-points) on 16 vCPUs (Intel Xeon).", "HSE06+SOC single point with band energies (12 atoms, 18 k-points, bands at 2 k-points): 9.2 min on 32 vCPUs (Intel Xeon).", "Together these used 5.3 vCPU-hours."]}}